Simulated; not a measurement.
{"formula": "BaPtAuAs2", "space_group": "P4/nmm", "property": "electric field gradients and quadrupole couplings", "method": {"name": "r²SCAN", "program": "dft", "known_error": "These runs use's own PAW data, which differ from the ground state's."}, "notes": ["The gradients are for atoms at rest. Vzz is the tensor's principal value of largest size. A coupling is the size of eQVzz/h, for the isotope's tabulated quadrupole moment Q (Stone, IAEA, INDC(NDS)-0833, 2021). A site's number counts its element's sites in the structure's order.", "Spin–orbit coupling is left out, which can move the gradients at and beside Pt and Au. In our tests it moved some heavy elements' by next to nothing, and Bi's in Bi₂Se₃ by over half."], "caution": "Some of these results are doubtful; see the notes after them.", "structure": {"origin_choice": 2, "cell": {"a": 4.621, "c": 10.273}, "sites": [["Ba", "2c", 0.25, 0.25, 0.2539], ["Pt", "2c", 0.25, 0.25, 0.6084], ["Au", "2a", 0.75, 0.25, 0], ["As", "2b", 0.75, 0.25, 0.5], ["As", "2c", 0.25, 0.25, 0.8556]], "relaxed_in": "r²SCAN", "starting_structure": "a calculated one from the Open Quantum Materials Database"}, "values": {"sites": {"Ba": {"Vzz_1e21_V_per_m2": -0.7, "asymmetry": 0.0, "isotope": "137Ba", "quadrupole_coupling_size_MHz": 4.02, "highest_NQR_line_MHz": 2.01}, "Pt": {"Vzz_1e21_V_per_m2": null}, "Au": {"Vzz_1e21_V_per_m2": -2.26, "asymmetry": 0.0, "Vzz_axis": "along c", "isotope": "197Au", "quadrupole_coupling_size_MHz": 29.9, "highest_NQR_line_MHz": 14.9}, "As1": {"Vzz_1e21_V_per_m2": -9.43, "asymmetry": 0.0, "isotope": "75As", "quadrupole_coupling_size_MHz": 70.9, "highest_NQR_line_MHz": 35.4}, "As2": {"Vzz_1e21_V_per_m2": 1.49, "asymmetry": 0.0, "isotope": "75As", "quadrupole_coupling_size_MHz": 11.2, "highest_NQR_line_MHz": 5.59}}}, "ground_state": {"method": "r²SCAN", "program": "dft", "energy_above_hull_meV_per_atom": 77, "magnetic_order": "none"}, "notes_on_the_results": {"notes": ["In 10²¹ V/m², Vzz comes out as −7.46 (asymmetry 0.00) at Pt. That isn't given as a value, since it's what is left of large parts that cancel, on which our codes have disagreed.", "By Löwdin's projections in the DFT code, Au's d orbitals hold 9.68 electrons, and dxy + dx²−y² − (dxz + dyz)/2 − dz² is +0.03, with z along the axis of Vzz. These counts move charge from anions to cations, so they compare only between sites with like neighbours, and to about 0.03 electron. A positive imbalance makes Vzz more positive, but uneven p orbitals, which aren't counted, often outweigh it.", "The gradient at Au is less sure than the known error says. Those of linear gold(I) were 11 to 38% too small, and those of square-planar gold(III) up to 1.9 mm/s off, most of all where the measured one is near zero.", "At Ba, As1 and As2, a coarser mesh of k-points may change the gradient by up to a quarter, or by 0.04 × 10²¹ V/m² where it is small."]}, "run_times": {"this_property": ["r²SCAN single point with electric field gradients (10 atoms, 1,800 k-points): 2.9 min on 4 vCPUs (Intel Xeon).", "r²SCAN single point with electric field gradients on a coarser k-mesh as a check (10 atoms, 968 k-points): 94 s on 4 vCPUs (Intel Xeon).", "r²SCAN single point (10 atoms, 384 k-points): 28 s on 4 vCPUs (AMD EPYC).", "Together these used 20 vCPU-minutes."]}}